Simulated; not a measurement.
{"formula": "C8H7F3O", "space_group": "P2_12_12_1", "property": "band gap", "method": {"name": "HSE06, without phonons or spin–orbit coupling, but for the values that name the coupling", "program": "dft", "known_error": "In our tests on crystals of molecules or rare-gas atoms, HSE06's gap was 2 to 4.6 eV narrower than our G₀W₀'s and 3.8 narrower than one measured band gap, though 0.3 above one edge of absorption."}, "notes": ["HSE06's band edges were sought on its k-mesh, at points where the ground state's bands lie at or near their edges, and where its own levels pointed to a narrower gap. So a place that symmetry doesn't fix is usually taken from those bands, and is only rough.", "Coordinates of k are in the reciprocal axes of the conventional cell."], "structure": {"cell": {"a": 4.7, "b": 9.689, "c": 16.3}, "sites": [["C", "4a", 0.037, 0.1285, 0.4021], ["C", "4a", 0.0505, 0.5717, 0.2454], ["C", "4a", 0.0267, 0.2297, 0.758], ["C", "4a", 0.0637, 0.4972, 0.0546], ["C", "4a", 0.1198, 0.652, 0.1773], ["C", "4a", 0.0935, 0.3113, 0.8255], ["C", "4a", 0.1935, 0.5897, 0.3192], ["C", "4a", 0.1696, 0.2474, 0.684], ["H", "4a", -0.0187, 0.2962, 0.8828], ["H", "4a", 0.1375, 0.6517, 0.737], ["H", "4a", 0.1178, 0.9955, 0.259], ["H", "4a", 0.1358, 0.5271, 0.3718], ["H", "4a", 0.1205, 0.1812, 0.6323], ["H", "4a", 0.1737, 0.2493, 0.4899], ["H", "4a", 0.2634, 0.1126, 0.3892], ["O", "4a", 0.001, 0.7399, 0.0429], ["F", "4a", 0.0196, 0.3836, 0.0996], ["F", "4a", 0.0752, 0.9807, 0.517], ["F", "4a", 0.156, 0.4979, 0.5367]], "relaxed_in": "r²SCAN+rVV10", "starting_structure": "a measured one from the Crystallography Open Database"}, "values": {"band_gap_eV": 5.16, "gap_type": "indirect", "valence_top_at": "zone-boundary point k = (0.5, 0.5, 0)", "conduction_bottom_at": "Γ", "least_direct_gap_eV": 5.51, "least_direct_gap_at": "near k = (0.47, 0.28, 0.08)", "band_gap_with_spin_orbit_eV": 5.16}, "ground_state": {"method": "r²SCAN+rVV10", "program": "dft", "energy_above_hull_meV_per_atom": 229, "band_gap_eV": 4.4, "magnetic_order": "none"}, "notes_on_the_results": {"notes": ["Spin–orbit coupling doesn't change the gap in r²SCAN on this structure, and so is taken not to change HSE06's."]}, "run_times": {"this_property": ["HSE06 single point with band energies (76 atoms, 8 k-points, bands at 5 k-points): 59 s on 32 vCPUs (Intel Xeon).", "r²SCAN single point, 2 runs (76 atoms): 13 s (16 k-points) and 34 s (60 k-points) on 16 vCPUs (Intel Xeon).", "r²SCAN single point with band energies, 2 runs (76 atoms, 16 k-points): 38 s (bands at 17 k-points) and 78 s (bands at 37 k-points) on 16 vCPUs (Intel Xeon).", "r²SCAN+SOC single point with band energies (76 atoms, 16 k-points, with a search for the band edges over many further k-points): 9.8 min on 16 vCPUs (Intel Xeon).", "Together these used 3.9 vCPU-hours.", "Of these, the runs added for a study of the band edges with spin–orbit coupling (methods run: r²SCAN, r²SCAN+SOC) used 3.3 vCPU-hours.", "A calculation may also rest on runs that weren't added for it."]}}